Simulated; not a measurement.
{"formula": "Hf7N8", "space_group": "P-1", "property": "relaxed structure and formation energy", "method": {"name": "r²SCAN", "program": "dft", "known_error": "On compounds other than oxides and halides in our tests, it missed measured formation enthalpies by 0.06 eV per atom and volumes by 1.6% on average. Its competing phases and elements may have used any of our builds. Put on one zero, their energies agreed within 0.13 meV per atom in nine of ten, but about one magnetic run in fifty ended in another state."}, "notes": ["A learned potential took the relaxation's first steps, and DFT finished it. No distortion of lower symmetry was looked for, except any that an order of spins or orbitals brings, so the crystal may be unstable against one.", "The values with spin–orbit coupling rest on a further run, with no atom moved. All the others leave it out.", "The hull is built from a list of measured and predicted phases of these elements, in the same method. Most of those were relaxed by a learned potential and then loosely by DFT, which in a few left the potential's cell as it was.", "In our tests the cohesive energies of 22 transition metals missed by 0.4 eV per atom on average, and a compound carries its elements' errors in proportion.", "The states at the Fermi level are averaged over about 0.1 eV.", "A label such as Hf1 counts that element's sites, in the structure's order.", "The formation energy is relative to hcp Hf and N₂ molecules.", "Our list of phases has no other structure of this formula, so none was compared."], "values": {"formation_energy_eV_per_atom": -1.907, "energy_above_hull_meV_per_atom": 0, "cohesive_energy_eV_per_atom": 7.43, "band_gap_eV": 0.0, "states_at_fermi_level_per_eV_per_atom": 0.2, "unenhanced_sommerfeld_coefficient_mJ_per_K2_per_mol_of_atoms": 0.48, "density_g_per_cm3": 12.39, "volume_Å3_per_atom": 12.16, "magnetic_order": "none", "formation_energy_with_spin_orbit_eV_per_atom": -1.902, "band_gap_with_spin_orbit_eV": 0.0, "states_at_fermi_level_with_spin_orbit_per_eV_per_atom": 0.2, "dimensions_of_bonding": 3, "is_polar": false, "nearest_neighbours_Å": {"Hf–N": 2.19}, "neighbours": {"Hf1, Hf2 and Hf4": "6 N at 2.19 to 2.31 Å and 10 Hf at 3.04 to 3.31 Å [HfN₆ octahedron, angles 85 to 97°]", "Hf3": "6 N at 2.19 to 2.29 Å and 11 Hf at 3.11 to 3.31 Å [HfN₆ octahedron, angles 86 to 99°]", "N1": "6 Hf at 2.22 to 2.31 Å", "N2, N3 and N4": "5 Hf at 2.19 to 2.26 Å"}, "lowest_mixture_of_other_formulas": [{"formula": "Hf11N12", "space_group": "P-1", "share_of_atoms": 0.767, "formation_energy_eV_per_atom": -1.911, "structure_is_from": "OQMD"}, {"formula": "Hf3N4", "space_group": "Pnma", "share_of_atoms": 0.233, "formation_energy_eV_per_atom": -1.873, "structure_is_from": "the Materials Project"}], "energy_above_that_mixture_meV_per_atom": -5}, "structure": {"cell": {"a": 5.501, "b": 5.519, "c": 6.38, "alpha": 89.97, "beta": 73.09, "gamma": 80.29}, "sites": [["Hf", "1a", 0, 0, 0], ["Hf", "2i", 0.0048, 0.5014, 0.7421], ["Hf", "2i", 0.4788, 0.7506, 0.1339], ["Hf", "2i", 0.4935, 0.7644, 0.6232], ["N", "2i", 0.2494, 0.6231, 0.9349], ["N", "2i", 0.2583, 0.609, 0.4369], ["N", "2i", 0.2595, 0.1349, 0.6953], ["N", "2i", 0.2622, 0.1306, 0.1738]], "relaxed_in": "r²SCAN", "before_relaxation": {"source": "a calculated one from the Open Quantum Materials Database", "space_group": "P-1", "cell": {"a": 5.495, "b": 5.513, "c": 6.372, "alpha": 90, "beta": 73.1, "gamma": 80.3}, "sites": [["Hf", "1a", 0, 0, 0], ["Hf", "2i", 0.0045, 0.5014, 0.7424], ["Hf", "2i", 0.4799, 0.7508, 0.1336], ["Hf", "2i", 0.4938, 0.7639, 0.6232], ["N", "2i", 0.2494, 0.6231, 0.935], ["N", "2i", 0.2577, 0.6097, 0.437], ["N", "2i", 0.2589, 0.1345, 0.695], ["N", "2i", 0.2616, 0.1303, 0.1743]]}}, "notes_on_the_results": {"notes": ["Through their 6 N, Hf1 and Hf2 each share edges with 10 Hf, and corners with 6 Hf (Hf–N–Hf 171 to 178°). Through its 6 N, Hf3 shares edges with 11 Hf, and corners with 4 Hf (Hf–N–Hf 171 to 178°). Through its 6 N, Hf4 shares edges with 10 Hf, and corners with 5 Hf (Hf–N–Hf 173 to 177°).", "The relaxed crystal is itself among the listed phases, one from OQMD.", "No lower state came from starting with parallel spins."]}, "run_times": {"relaxation_and_ground_state": ["The learned potential PET-MAD, first guess at the structure, which DFT may not use (15 atoms): 14 s on 4 vCPUs (AMD EPYC).", "r²SCAN single point (15 atoms, 48 k-points, spin-polarised): 20 s on 4 vCPUs (AMD EPYC).", "r²SCAN single point, 4 runs (15 atoms): from 9 s (200 k-points, light settings) to 31 s (540 k-points) on 16 vCPUs (AMD EPYC), summing to 78 s.", "r²SCAN relaxation, 2 runs (15 atoms): 24 s (240 k-points, 5 steps) and 37 s (540 k-points, 4 steps) on 16 vCPUs (AMD EPYC).", "r²SCAN single point with band energies (15 atoms, 252 k-points, bands at 658 k-points): 69 s on 16 vCPUs (AMD EPYC).", "r²SCAN single point with density of states (15 atoms, 120 k-points, 960-point k-mesh for the density of states): 29 s on 16 vCPUs (Intel Xeon).", "r²SCAN+SOC single point with density of states (15 atoms, 120 k-points, 960-point k-mesh for the density of states): 2.2 min on 16 vCPUs (AMD EPYC).", "Together these used 1.7 vCPU-hours."]}}